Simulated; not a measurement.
{"conductor": "Al (fcc)", "boundary": "Σ3 (110) twist boundary", "disorientation_deg": 60.0, "series": ["The resistance of grain boundaries in Al (fcc): twist on (110)", "The resistance of the Σ3 (110) twist boundary in cubic conductors"], "method": "Landauer transmission at zero bias between two semi-infinite perfect crystals, from plane-wave PAW DFT in our DFT code, in r²SCAN, PBEsol and LAK (the meta-GGA of Lebeda, Aschebrock and Kümmel), all on one structure. The junction's potential comes from a slab of 109 atoms, with about 15 Å or more of each crystal, k-points that span 38 Å or more, a Gaussian smearing of 0.1 eV and no search for lower electronic states. Each crystal's potential comes from a bulk run of its own. The plane waves fade out smoothly around 300 eV in r²SCAN, 300 eV in PBEsol and 570 eV in LAK. The conductance per area, G, is averaged over the electrons' energies at 300 K, with the atoms at rest, and is summed over 1,323 inequivalent k-points in r²SCAN, which the program refined. With G₁ and G₂ the perfect crystals' ballistic conductances, the specific resistance is 1/G − (1/G₁ + 1/G₂)/2, a formula that takes the arriving electrons' directions to be randomised. 1 fΩ m² is 10⁻¹⁵ Ω m². In r²SCAN, PBEsol and LAK we left out the program's second self-consistent run, at 300 K and on refined k-points.", "structure_found_by": "The clean boundary is flat, ordered and at 0 K. 809 trials on interatomic potentials, ranked by the learned potential PET-MAD, proposed its forms. r²SCAN relaxed the best in a periodic bicrystal, whose boundaries are about 15 Å apart, and this is the lowest that ended soundly, or the simplest that ties with it. It was then set between two perfect crystals at r²SCAN's lattice, which were held at the offset of that bicrystal's grains, and r²SCAN relaxed the 21 Å between them again, in a slab with about 7 Å or more of each.", "tests": "On 15 ordered grain boundaries in 11 conductors, 25 Å of each crystal in the slab changed the resistance by at most 0.5%. Relaxing a region about 10 Å thicker around each of those boundaries changed its resistance by at most 2%. As a second code, SIESTA with TBtrans repeated 200 of our smaller ordered boundaries in PBEsol, on the same structures and by the same formula. Of those, 95 had a guest, and 183 were drawn at random. It gave no result on 2 more. Our DFT code's whole resistance differed from SIESTA's by a median 1.3%, and by at most 20%.", "lab_check": "This method missed its lab check. As a share of what measured polycrystals show for each boundary crossed, which is itself uncertain by up to twofold, the median resistance of clean coincidence boundaries was about 90% in Al, 20% in Cu and 20% in Ni. Against less certain measurements it was about 50% in Au and 80% in Mo. Aluminium's coherent twin resisted 9 times as much as in its one measurement, in each of two programs. Earlier studies by this method missed too, as real boundaries in bulk metals resisted more than the calculated ones.", "results": {"r²SCAN": {"specific_resistance_fOhm_m2": 0.406, "conductance_per_fOhm_m2": 0.8787, "perfect_crystal's_ballistic_conductance_per_fOhm_m2": 1.37, "percent_of_channels_reflected": 35.6, "percent_that_must_reflect_for_want_of_a_channel_at_the_same_wavevector_of_this_cell": 12.0, "program's_estimate_of_the_k_sum's_error_in_the_conductance_percent": 0.5}, "PBEsol": {"specific_resistance_fOhm_m2": 0.36, "conductance_per_fOhm_m2": 0.9522, "perfect_crystal's_ballistic_conductance_per_fOhm_m2": 1.45, "percent_of_channels_reflected": 34.3, "percent_that_must_reflect_for_want_of_a_channel_at_the_same_wavevector_of_this_cell": 12.0, "program's_estimate_of_the_k_sum's_error_in_the_conductance_percent": 0.6}, "LAK": {"specific_resistance_fOhm_m2": 0.419, "conductance_per_fOhm_m2": 0.8569, "perfect_crystal's_ballistic_conductance_per_fOhm_m2": 1.34, "percent_of_channels_reflected": 35.9, "percent_that_must_reflect_for_want_of_a_channel_at_the_same_wavevector_of_this_cell": 12.0, "program's_estimate_of_the_k_sum's_error_in_the_conductance_percent": 0.5}}, "range_across_methods_as_percent_of_their_mean": 14.9, "resistivity_that_one_such_boundary_across_a_line_every_10_nm_would_add_uOhm_cm": {"r²SCAN": 4.06, "PBEsol": 3.6, "LAK": 4.19}, "copper_calculated_likewise": {"boundary": "Σ3 (110) twist boundary", "specific_resistance_fOhm_m2": {"r²SCAN": 0.117, "PBEsol": 0.118, "LAK": 0.121}, "this_boundary's_over_that": {"r²SCAN": 3.5, "PBEsol": 3.1, "LAK": 3.5}}, "the_boundary": {"about": "In r²SCAN, for the clean boundary in the periodic bicrystal. A bond joins atoms within 3.41 Å. An atom is disturbed if its neighbours lie, as a root mean square, over a tenth of the shortest bond from their places in either grain.", "lattice_constants_A": [3.995, 3.995, 3.995], "energy_J_m2": 0.613, "excess_volume_A3_per_A2": 0.44, "repeat's_area_A2": 33.9, "the_boundary's_plane_is": "no mirror or glide plane", "disturbed_atoms_per_nm2": 35.5, "net_bonds_missing_per_nm2": 17.7, "shortest_distances_A": {"bicrystal": {"Al–Al": 2.66}, "bulk": {"Al–Al": 2.82}}}, "its_electrons": {"method": "r²SCAN", "percent_reflected_at_0.15_eV_below_the_Fermi_level_at_it_and_0.15_eV_above": [34, 36, 36]}, "structure": {"repeat_in_the_plane_A": [[4.8924, 0.0, 0.0], [0.0, 6.9189, 0.0]], "lower_crystal": {"fills_the_heights_below_A": 3.97, "vectors_A": [[-1.6308, -2.3063, 0.0], [3.2616, -2.3063, 0.0], [-0.8154, 2.3063, 1.4123]], "atoms_A": [["Al", 1.223, 3.459, 6.088]]}, "atoms_between_A": [["Al", 2.04, 1.159, 4.688], ["Al", 0.408, 5.772, 4.687], ["Al", 3.669, 3.463, 4.681], ["Al", 1.225, 3.469, 6.088], ["Al", 4.485, 1.162, 6.097], ["Al", 2.855, 5.778, 6.098], ["Al", 3.672, 3.476, 7.489], ["Al", 2.042, 1.166, 7.509], ["Al", 0.409, 5.783, 7.514], ["Al", 1.228, 3.479, 8.887], ["Al", 4.489, 1.171, 8.916], ["Al", 2.854, 5.79, 8.931], ["Al", 3.678, 3.485, 10.284], ["Al", 2.046, 1.176, 10.35], ["Al", 0.401, 5.794, 10.355], ["Al", 1.241, 3.501, 11.691], ["Al", 4.495, 1.163, 11.773], ["Al", 2.825, 5.803, 11.804], ["Al", 3.708, 3.489, 13.026], ["Al", 2.06, 1.18, 13.2], ["Al", 0.315, 5.831, 13.278], ["Al", 1.346, 3.544, 14.437], ["Al", 4.523, 1.32, 14.648], ["Al", 2.109, 6.414, 15.349], ["Al", 3.797, 4.186, 15.579], ["Al", 2.795, 1.899, 16.771], ["Al", 4.534, 6.554, 16.815], ["Al", 1.275, 4.235, 16.996], ["Al", 0.403, 1.921, 18.231], ["Al", 2.075, 6.562, 18.245], ["Al", 3.706, 4.228, 18.33], ["Al", 2.871, 1.932, 19.689], ["Al", 4.51, 6.548, 19.689], ["Al", 1.251, 4.242, 19.753], ["Al", 0.427, 1.934, 21.093], ["Al", 2.062, 6.552, 21.105], ["Al", 3.693, 4.247, 21.135], ["Al", 1.242, 4.248, 22.538], ["Al", 4.504, 6.557, 22.519], ["Al", 2.875, 1.94, 22.517], ["Al", 3.687, 4.252, 23.94], ["Al", 2.057, 6.558, 23.931], ["Al", 0.425, 1.942, 23.934]], "upper_crystal": {"fills_the_heights_above_A": 24.654, "vectors_A": [[1.6308, -2.3063, 0.0], [3.2616, 2.3063, 0.0], [-2.4462, 0.0, 1.4123]], "atoms_A": [["Al", 3.686, 4.255, 21.123]]}}, "run_times": ["r²SCAN relaxation between two leads, in our DFT code (73 atoms): 11 s on one H100.", "r²SCAN transmission in our DFT code (109 atoms): 77 s on one H100.", "PBEsol transmission in our DFT code (109 atoms): 74 s on one H100.", "LAK transmission in our DFT code (109 atoms): 105 s on one H100."]}